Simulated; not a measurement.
{"formula": "Sr2MgIr2Ga", "space_group": "Ibam", "property": "optical response and colour of a metal", "method": {"name": "r²SCAN", "program": "dft", "known_error": "In our tests on 21 metals, its reflectance near 633 nm missed the measured one by 4 percentage points in the median, but by 19 to 28 in copper, TiN and AuAl₂, and in an earlier test by 38 in VN."}, "notes": ["The spectrum is that of independent particles, without local fields or spin–orbit coupling. The free electrons' damping isn't calculated, but taken as 0.1 eV. The transitions between bands are smeared by 0.1 eV, and their lifetimes, which would smooth peaks and dips, are left out.", "A reflectance is a flat surface's at normal incidence, and the colour is that of its mirror reflection in daylight. They and ε are means over polarisations. The film is free-standing and has that mean ε, and the sunlight is AM1.5G. The sphere is far smaller than the wavelength, and a value for a range is a mean over photon energy.", "The lowest plasmon is taken as the first energy at which ε₁ rises through zero with an ε₂ under 2, or under 5 if that zero is sharp. The strongest peak of energy loss can lie far higher."], "values": {"unscreened_plasma_energy_of_free_electrons_eV": 2.82, "least_unscreened_plasma_energy_over_polarisations_eV": 1.63, "polarisation_of_plasmon_and_onset": "along c", "lowest_plasmon_eV": 5.98, "interband_onset_eV": null, "reflectance_percent": {"450 nm": 54, "550 nm": 55, "633 nm": 58, "650 nm": 58}, "permittivity_at_633_nm": {"ε1": 0.11, "ε2": 22}, "interband_ε2": {"0.5 eV": 56, "0.75 eV": 42, "1 eV": 26, "1.25 eV": 20, "1.5 eV": 21, "2 eV": 22, "3 eV": 12, "5 eV": 3.3}, "colour_CIELAB": {"L*": 80, "a*": 2, "b*": 2, "C*": 3}, "sunlight_absorbed_by_an_opaque_piece_percent": 43, "daylight_through_a_10_nm_film_percent": 25, "width_of_hyperbolic_range_eV": 0.0, "absorption_of_a_small_sphere_in_water_um2_per_um3": {"400 to 700 nm": 17, "700 to 1350 nm": 5.4}, "mean_interband_ε2_from_800_to_2500_nm": 31}, "structure": {"cell": {"a": 6.099, "b": 14.653, "c": 6.186}, "sites": [["Sr", "8j", 0.2494, 0.328, 0], ["Mg", "4a", 0, 0, 0.25], ["Ir", "8j", 0.2299, 0.5976, 0], ["Ga", "4b", 0.5, 0, 0.25]], "relaxed_in": "r²SCAN", "starting_structure": "a calculated one from the Alexandria database"}, "ground_state": {"method": "r²SCAN", "program": "dft", "energy_above_hull_meV_per_atom": 51, "magnetic_order": "none"}, "notes_on_the_results": {"notes": ["The free electrons' plasma energy is 2.82 eV (3.0 along a, 1.6 along b and 3.5 along c). The plasmon is given for light polarised along c, where the crystal conducts best. With the transitions between bands, the lowest plasmon lies at 5.98 eV, where that polarisation's ε₁ rises through zero and ε₂, with the free electrons' part, is 1.9. By axis, the lowest plasmons are: 6.04 eV (a zero at 1.17 eV is too damped) along a, none under 8 eV (a zero at 0.14 eV is too damped) along b and 5.98 eV along c.", "For light polarised along c, the ε₂ of the transitions between bands is already over 1 at 0.3 eV, the lowest energy that is looked at, so no onset is given. A clear window, in which it stays under 1 just above the plasmon, is looked for only where the plasmon lies under 5 eV.", "At 633 nm, by axis, ε is −3.1 + 21i along a, 11 + 28i along b and −7.7 + 16i along c. Depending on the polarisation, it reflects 57% along a, 55% along b and 61% along c, a contrast of 6 points.", "The absorption of a small sphere of it in water has no strong, clear peak between 0.5 and 5 eV, but rises to 135 μm² per μm³ by 5 eV. The sphere's plasmon needs ε₁ near −3.5 and a small ε₂.", "From 0.3 eV, the lowest energy that is looked at, to 2.11 eV, ε₁ is negative for one polarisation and positive for another, and that is the widest of several such stretches. But to count as hyperbolic it has to be larger in size than ε₂ in both, and no such range is 0.05 eV wide. Within that stretch it comes nearest at 1.88 eV, where ε is −2.9 + 21i along a, 15 + 24i along b and −9.2 + 18i along c."]}, "run_times": {"this_property": ["r²SCAN single point with independent-particle optics (12 atoms, 200 k-points, 100-point k-mesh for the optics, 196 bands, k·p interpolation between the k-points): 2.1 min on 4 vCPUs (AMD EPYC)."]}}